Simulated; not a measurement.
{"what": "The passage of one K atom through monolayer 1H-MoSe₂ with one Se vacancy in the upper face.", "series": ["Metals through monolayer 1H-MoSe₂ with one Se vacancy in the upper face (the metal changes)", "K through openings in monolayer 1H-MoSe₂ (the opening changes)", "K through sheets with one chalcogen vacancy in the upper face (the sheet changes)"], "method": "Plane-wave PAW DFT in our DFT code, with a smooth cutoff about 450 eV, Gaussian smearing of 0.01 eV, a dipole correction and a search for lower electronic states at each minimum and top. Structures, and every value that names no other method, are from r²SCAN+rVV10 on Γ alone, at its own lattice constant. The values of HSE06+rVV10, rev-vdW-DF2, RPBE are single points at those structures, and not their own minima or saddles. HSE06's rVV10 has our DFT code's own fitted damping. RPBE has no dispersion. Each value under energies includes the change that r²SCAN+rVV10 gave on a Γ-centred 3×3 k-mesh. The periodic cell is neutral, with one guest, and the sheet free-standing, with no substrate, metal film or field. Energies are static, with no zero-point or thermal terms, and with collinear spin and no spin–orbit coupling.", "search": "The learned potential PET-MAD-S 1.6 proposed the structures: it dropped the atom on up to ten spots of each face (or of one, where they're alike) and put it at 16 random places in the sheet, all within 2.5 Å of the defect's middle, and relaxed 12 ways through, of which 2 had their minima relaxed in DFT. The minima and tops given here were then relaxed in r²SCAN+rVV10, with every atom free and the cell fixed, the tops by a climbing elastic band. The atom was also dropped into the widest channel in r²SCAN+rVV10 itself. The path is the lowest over all those hops, which may be joined through copies by symmetry. Hops that looked far lower than the highest weren't climbed. No path was tried on which the atom stays behind in place of one of the sheet's, so a lower route may exist.", "lab_check": "The barriers are unchecked, as we found no measured one for a metal's passage through a known opening. Against related measurements, mostly on supported sheets or bulk crystals, r²SCAN+rVV10 missed two of our marks. Taking a top under the free atom's energy plus 0.3 eV as passable, it gave 4 of 5 reported outcomes (3 of them inferred with DFT's help), but not the only one that was blocked, Au at bilayer silica. For K on graphene it gave a binding 46% (0.46 eV) stronger, and a height just over 7% lower, than those on graphite, against marks of 25% and 7%. It met our marks on 6 bond lengths in graphene's holes (1.2% off on average; 4 are EXAFS fits of N-doped carbon powders) and on adatoms' sites and magnetism (5 of 6 right, but not Co's site).", "known_errors": "The search can miss a lower path or minimum. A second one, with other random starts and twice the effort, moved 5 of 58 random cases' barriers by over 0.1 eV: one down by 0.4 eV (53%), and four up by 8 to 14%. Another learned potential led DFT to a barrier over 0.1 eV lower in 2 of 27 (by 4 to 5%), and to such a deeper minimum in 1 of 28 (by 7% of its binding). Cells about twice as large moved 10 barriers by 0.05 eV on average (1.5% of their mean, but 45% of the smallest), and their binding energies by up to 7%, though the cases that depend most on the k-mesh weren't among them. In 4 cases VASP, on the same structures, differed by up to 0.02 eV in the barrier (at most 8%) and up to 0.13 eV in the binding energy (29% of that one).", "definitions": "A minimum counts if the guest has pulled none of the sheet's atoms from its place and lies within 3.3 Å of the defect's axis, or else only where no other was found. A landing is the lowest such one that an atom dropped from that side relaxed into, which can lie within the sheet, or at which the proposed paths stopped at over 2.2 Å from the middle on that side, if the way from there has the same top. A barrier is the path's top over that landing, so it leaves out the energy to get away again afterwards. The binding energy is the free atom's and the empty sheet's, less that of the deepest minimum that counts, which needn't lie on the path. A height is over the sheet's middle plane, as that lies about the atom. The solid metal is bcc K.", "empty_sheet": {"cell": "Mo27Se53", "unstrained_lattice_constant_A": 3.304, "faces_are_alike": false, "widest_straight_channel_radius_to_the_nuclei_A": 1.83, "cell_moment_muB": {"r²SCAN+rVV10": 0.0, "HSE06+rVV10": 0.0, "rev-vdW-DF2": 0.0, "RPBE": 0.0}, "highest_filled_and_lowest_empty_level_from_the_upper_vacuum_eV": {"r²SCAN+rVV10": [-5.6, -4.42], "HSE06+rVV10": [-5.84, -4.23]}, "about": "This is the lowest form that was found from starts near the plain cut. One whose atoms have hopped to other sites could be lower.", "largest_move_as_the_opening_relaxed_A": 0.16}, "free_atom_moment_muB": {"r²SCAN+rVV10": 1.0, "HSE06+rVV10": 1.0, "rev-vdW-DF2": 1.0, "RPBE": 1.0}, "energies": {"barrier_from_above_eV": {"r²SCAN+rVV10": 7.86, "HSE06+rVV10": 7.51, "rev-vdW-DF2": 7.53, "RPBE": 7.84}, "barrier_from_below_eV": {"r²SCAN+rVV10": 7.4, "HSE06+rVV10": 7.06, "rev-vdW-DF2": 7.06, "RPBE": 7.41}, "binding_energy_eV": {"r²SCAN+rVV10": 2.8, "HSE06+rVV10": 2.89, "rev-vdW-DF2": 2.37, "RPBE": 1.98}, "top_over_the_free_atom_eV": {"r²SCAN+rVV10": 5.07, "HSE06+rVV10": 4.62, "rev-vdW-DF2": 5.16, "RPBE": 5.86}, "deepest_minimum_over_the_solid_metal_eV": {"r²SCAN+rVV10": -1.87}, "top_over_the_solid_metal_eV": {"r²SCAN+rVV10": 5.99}, "deepest_minimum_over_an_adatom_on_the_perfect_sheet_eV": {"r²SCAN+rVV10": -1.18, "HSE06+rVV10": -1.31, "rev-vdW-DF2": -1.1, "RPBE": -1.12}, "top_over_an_adatom_on_the_perfect_sheet_eV": {"r²SCAN+rVV10": 6.68, "HSE06+rVV10": 6.2, "rev-vdW-DF2": 6.43, "RPBE": 6.72}}, "agreement": {"barrier_from_above": "The 4 functionals span 0.35 eV (4% of r²SCAN+rVV10's value), and agree on the sign.", "binding_energy": "The 4 functionals span 0.91 eV (33% of r²SCAN+rVV10's value), and agree on the sign.", "top_over_the_free_atom": "The 4 functionals span 1.24 eV (24% of r²SCAN+rVV10's value), and agree on the sign."}, "rates": {"about": "log₁₀ of the passages a second of an atom at the upper landing, by Arrhenius's law with an assumed, and not calculated, attempt frequency of 10¹³ per second. It leaves out getting away on the far side, and the atom's leaving by easier ways.", "at_100_C": {"r²SCAN+rVV10": -93.2, "HSE06+rVV10": -88.4, "rev-vdW-DF2": -88.7, "RPBE": -92.9, "spread_in_decades": 4.7}, "at_400_C": {"r²SCAN+rVV10": -45.8, "HSE06+rVV10": -43.2, "rev-vdW-DF2": -43.4, "RPBE": -45.7, "spread_in_decades": 2.6}}, "landing_from_above": {"height_A": 3.28, "nearest_neighbours_A": {"Se": [3.49, 3.5, 3.57, 3.57, 3.58, 3.58], "Mo": [3.74, 3.76, 3.77]}, "guest_hirshfeld_moment_muB": 0.01, "guest_bader_charge_e": 0.87, "largest_move_of_a_sheet_atom_A": 0.09, "cell_moment_muB": {"r²SCAN+rVV10": 1.0, "HSE06+rVV10": 1.0, "rev-vdW-DF2": 1.0, "RPBE": 1.0}, "highest_filled_and_lowest_empty_level_from_the_upper_vacuum_eV": {"r²SCAN+rVV10": [-4.4, -3.77], "HSE06+rVV10": [-4.84, -3.58]}}, "landing_from_below": {"height_A": -4.18, "nearest_neighbours_A": {"Se": [3.19, 3.19, 3.21]}, "guest_hirshfeld_moment_muB": 0.0, "guest_bader_charge_e": 0.89, "largest_move_of_a_sheet_atom_A": 0.1, "cell_moment_muB": {"r²SCAN+rVV10": 1.0, "HSE06+rVV10": 1.0, "rev-vdW-DF2": 1.0, "RPBE": 1.0}, "highest_filled_and_lowest_empty_level_from_the_upper_vacuum_eV": {"r²SCAN+rVV10": [-4.93, -4.25], "HSE06+rVV10": [-5.4, -4.08]}}, "top_of_the_path": {"height_A": -1.19, "nearest_neighbours_A": {"Se": [2.63, 2.85, 2.85], "Mo": [2.7, 3.09, 3.09, 3.67, 3.68]}, "guest_hirshfeld_moment_muB": 0.03, "guest_bader_charge_e": 0.65, "sheet_bonds_opened": ["Mo–Se from 2.49 to 5.33 Å"], "sheet_bonds_made": ["Mo–Se from 4.28 to 2.67 Å", "Mo–Se from 4.21 to 2.61 Å"], "largest_move_of_a_sheet_atom_A": 1.72, "cell_moment_muB": {"r²SCAN+rVV10": 1.0, "HSE06+rVV10": 1.0, "rev-vdW-DF2": 1.0, "RPBE": 1.0}, "highest_filled_and_lowest_empty_level_from_the_upper_vacuum_eV": {"r²SCAN+rVV10": [-5.13, -4.6], "HSE06+rVV10": [-5.34, -4.62]}, "energy_of_bending_the_sheet_alone_eV": 5.79}, "path": {"about": "From above to below, in r²SCAN+rVV10, without the finer mesh. Energies count from the landing from above, and the images' include the smearing's entropy.", "steps": [{"minimum_eV": 0.0, "height_A": 3.28, "nearest_neighbours_A": {"Se": [3.49, 3.5, 3.57, 3.57, 3.58, 3.58], "Mo": [3.74, 3.76, 3.77]}}, {"hop": "climbed", "top_eV": 7.81, "images_height_A": [3.28, 2.18, 2.33, 2.09, 0.61, -1.19, -3.17, -4.03, -4.18], "images_eV": [0.0, 2.21, 2.47, 3.89, 6.22, 7.81, 5.26, 3.2, 0.46], "images_cell_moment_muB": [1.0, 1.0, 1.0, 1.0, 1.0, 1.0, 1.0, 1.0, 1.0]}, {"minimum_eV": 0.46, "height_A": -4.18, "nearest_neighbours_A": {"Se": [3.19, 3.19, 3.21]}}], "crosses_this_far_from_the_axis_A": 0.9, "higher_paths_tops_eV": [8.71]}, "structures": {"about": "Cartesian positions in Å, from r²SCAN+rVV10, of the guest and of 24 of the sheet's atoms about its way.", "cell": [[14.866, 8.583, 0.0], [-14.866, 8.583, 0.0], [0.0, 0.0, 17.0]], "empty": ["Mo 3.26 -1.88 -0.04", "Mo 1.57 0.90 -0.10", "Se 3.19 0.00 1.62", "Se 3.29 0.02 -1.70", "Mo 4.93 0.95 0.00", "Mo -1.57 0.90 -0.10", "Se 0.00 0.00 -1.81", "Mo -3.29 3.79 0.00", "Se -1.60 2.76 1.62", "Se -1.66 2.84 -1.70", "Mo 0.00 3.77 -0.04", "Se 1.60 2.76 1.62", "Se 1.66 2.84 -1.70", "Mo 3.29 3.79 0.00", "Se 4.94 2.85 1.67", "Se 4.96 2.86 -1.64", "Mo -3.26 -1.88 -0.04", "Se -1.59 -2.76 1.62", "Se -1.63 -2.86 -1.70", "Mo 0.00 -1.81 -0.10", "Se 1.59 -2.76 1.62", "Se 1.63 -2.86 -1.70", "Se -3.19 0.00 1.62", "Se -3.29 0.02 -1.70"], "landing_from_above": ["K 0.06 -0.03 3.15", "Mo 3.28 -1.89 -0.03", "Mo 1.59 0.98 -0.13", "Se 3.19 0.02 1.60", "Se 3.31 0.00 -1.70", "Mo 4.93 0.96 0.00", "Mo -1.55 0.90 -0.09", "Se 0.02 -0.01 -1.81", "Mo -3.29 3.79 0.01", "Se -1.58 2.76 1.62", "Se -1.66 2.84 -1.69", "Mo 0.01 3.79 -0.04", "Se 1.60 2.80 1.62", "Se 1.67 2.89 -1.73", "Mo 3.29 3.81 0.00", "Se 4.94 2.86 1.66", "Se 4.96 2.87 -1.65", "Mo -3.28 -1.90 -0.04", "Se -1.62 -2.78 1.62", "Se -1.67 -2.89 -1.73", "Mo -0.05 -1.87 -0.13", "Se 1.58 -2.77 1.60", "Se 1.65 -2.87 -1.70", "Se -3.18 -0.01 1.62", "Se -3.29 0.01 -1.69"], "landing_from_below": ["K 1.73 0.97 -4.28", "Mo 3.28 -1.91 -0.03", "Mo 1.59 0.98 -0.15", "Se 3.18 0.02 1.58", "Se 3.33 -0.01 -1.70", "Mo 4.94 0.96 -0.01", "Mo -1.56 0.90 -0.09", "Se 0.00 -0.02 -1.79", "Mo -3.29 3.79 0.01", "Se -1.58 2.76 1.62", "Se -1.67 2.84 -1.69", "Mo 0.00 3.80 -0.04", "Se 1.60 2.79 1.61", "Se 1.67 2.92 -1.72", "Mo 3.30 3.81 -0.01", "Se 4.93 2.85 1.66", "Se 4.97 2.87 -1.65", "Mo -3.28 -1.90 -0.04", "Se -1.61 -2.78 1.62", "Se -1.67 -2.90 -1.73", "Mo -0.05 -1.88 -0.13", "Se 1.57 -2.77 1.60", "Se 1.65 -2.88 -1.71", "Se -3.18 -0.01 1.62", "Se -3.30 0.02 -1.69"], "top_of_the_path": ["K 1.03 0.59 -1.41", "Mo 3.37 -1.92 -0.10", "Mo 3.05 1.76 -0.06", "Se 3.41 -0.07 1.60", "Se 3.77 -0.08 -1.76", "Mo 5.34 0.72 0.06", "Mo -1.91 0.64 -0.45", "Se -1.01 -0.59 -2.58", "Mo -3.23 3.71 -0.05", "Se -1.51 2.48 1.37", "Se -1.61 2.80 -1.82", "Mo 0.02 3.88 -0.10", "Se 1.65 2.99 1.60", "Se 1.82 3.31 -1.76", "Mo 3.29 4.27 0.06", "Se 4.83 2.79 1.65", "Se 4.92 2.84 -1.53", "Mo -3.48 -2.01 -0.14", "Se -1.73 -2.76 1.50", "Se -1.98 -3.17 -1.86", "Mo -0.40 -1.97 -0.46", "Se 1.39 -2.54 1.37", "Se 1.62 -2.79 -1.82", "Se -3.26 -0.11 1.50", "Se -3.73 -0.13 -1.86"]}, "run_times": ["relaxation with r²SCAN+rVV10 in our DFT code (3 atoms): 7 s on 8 vCPUs (AMD EPYC).", "starting structures, relaxed by the learned potential PET-MAD-S 1.6 (80 atoms): 46 s on 4 vCPUs (AMD EPYC).", "r²SCAN+rVV10 relaxations in our DFT code, with searches for lower electronic states, 21 runs (80 to 81 atoms): 147 to 506 s each on 16 vCPUs (AMD EPYC, Intel Xeon).", "a search for resting places and paths, by the learned potential PET-MAD-S 1.6 (81 atoms): 1,368 s on 8 vCPUs (AMD EPYC).", "r²SCAN+rVV10 climbing elastic band in our DFT code, with a search for lower electronic states at its top, 2 runs (81 atoms): 1,994 to 2,447 s each on 16 vCPUs (AMD EPYC).", "single points in our DFT code, with searches for lower electronic states, by r²SCAN+rVV10, rev-vdW-DF2, RPBE, 5 runs (1 to 81 atoms): 61 to 2,736 s each on 16 vCPUs (AMD EPYC, Intel Xeon).", "HSE06+rVV10 single point in our DFT code, started from r²SCAN+rVV10's, with searches for lower electronic states, 2 runs (81 atoms): 5,462 to 7,336 s each on 16 vCPUs (Intel Xeon).", "HSE06+rVV10 single point in our DFT code, started from r²SCAN+rVV10's, with searches for lower electronic states, 2 runs (80 to 81 atoms): 50 to 103 s each on one H100.", "single points in our DFT code, with searches for lower electronic states, by r²SCAN+rVV10 (80 atoms): 285 s on 16 vCPUs (AMD EPYC).", "HSE06+rVV10 single point in our DFT code, started from r²SCAN+rVV10's, with searches for lower electronic states (1 atoms): 13 s on one H200.", "r²SCAN+rVV10 relaxation of the solid metal in our DFT code (1 atoms): 17 s on 8 vCPUs (AMD EPYC)."]}